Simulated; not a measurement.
{"title": "A matched pair for the selective deposition of HfO₂: Hf(NMe₂)₄, with no inhibitor, on W(110) and on ZrO₂", "precursor": "Hf(NMe₂)₄ [tetrakis(dimethylamido)hafnium]", "series": ["Selective deposition: Hf(NMe₂)₄ [tetrakis(dimethylamido)hafnium], with no inhibitor, on two surfaces. The first is bare W(110), and the second is each member in turn"], "method": "Plane-wave PAW DFT, on periodic slabs. Learned potentials quenched any glass and proposed the poses and paths, and r²SCAN+rVV10 refined the lowest, so it gives the structures, bond lengths and charges. The other functionals' energies are single points on those structures, with hybrids only where the slab has a gap. A lower pose or path may exist, and only a few sorts of first reaction were searched.", "known_errors": "Such calculations failed our test of whether they predict a measured selectivity. A kinetic rule, which we fixed beforehand, turned their energies into a call of growth on one surface, on the other, or with no selectivity. It was right for 22 of 50 published cases (44%), where always saying “no selectivity” is right for 25. Of the 25 selective cases it got 6 and had 3 backwards, and it called 9 of the other 25 selective. Where all the functionals agreed it was right for 19 of 38. On 24 further cases it got 11, as does that same guess. This tests the slabs, the energies and that rule together, and says nothing of any one energy's accuracy. The simpler comparisons of rates that are given here weren't tested themselves, and neither they nor the methods' agreement should be read as a forecast of whether or where a film grows. Each surface is one small, ideal patch, which is taken to stay as it is. A rate is that of the most reactive site that was found, however scarce, so a face with few such sites can seem as reactive as one with many. Steps, grain boundaries, dirt, later reactions, the precursor's decomposition in the gas and the growth of nuclei are left out, so a ratio of first steps' rates isn't a film's selectivity. This method's transition states missed our check against measurements: r²SCAN+rVV10 put 18 of 19, mostly of small molecules on silicon and metals, lower against the gas than experiments do, and was off by 0.38 eV on average (76% of their mean size, or 3.7 decades in a rate at 250 °C), and rev-vdW-DF2 by 0.30 eV (59%). A second check judged r²SCAN+rVV10's mean errors by pass marks that we fixed beforehand. Its measurements are mostly of small molecules, and its desorptions mostly of weakly bound ones, near 200 K. The 55 free-energy barriers to desorption from metals were 22% off, mostly too high, which passes, but is no better than guessing one value for all (rev-vdW-DF2 was 30% off, mostly too low, and misses). Without Au and Ag r²SCAN+rVV10's error is 32%, which would miss. The 31 on bare oxides and graphite were 18% off, which passes (rev-vdW-DF2 was 29% off, and misses). The 20 prefactors of desorption were 1.5 decades off, mostly too high, which only just passes, but is no better than guessing one value for all. The 16 free-energy barriers to a first reaction on metals were 26% off, mostly too low, which misses (rev-vdW-DF2 was 26% off, mostly too low, and misses). The 14 free-energy barriers to a layer's decomposition on metals were 51% off, mostly too high, which misses, and is no better than guessing one value for all (rev-vdW-DF2 was 50% off, and misses). The worst was four times too high, in a perfect layer that left its fragments no free site, and 3 more layers gave no value. The 10 chances that a precursor reacts at a collision were 4.2 decades off, too high in 8, which misses, and is no better than guessing one value for all (rev-vdW-DF2 was 4.0 decades off, too high in 8, and misses). About half of those references are our estimates from the dose that saturates a face, whereas the calculation is for its best site. The 12 chances that H₂ or CH₄ reacts at a collision with a metal were 1.6 decades off, too high in 12, which passes (rev-vdW-DF2 was 1.0 decades off, too high in 10, and passes). The 43 full layers' densities were 27% off, which misses. On metals the outcome was right for 42 of 43 molecules that react on heating, and 18 of 27 that leave whole, which misses. Another 5 of its slowest cases hadn't ended. No rate was checked for a precursor of Mo, Ru or Hf, on a native oxide, or for any precursor on a layer.", "definitions": "Energies are electronic ones, in eV, with no zero-point term. A binding energy, a top and a reaction energy count from the surface and the molecule apart, and are negative where they lie lower. A reaction's top is its highest saddle, or what stands in for one, and its products may lie higher still. Its barrier is that top above the whole molecule's bound state, as it's given. No barrier was searched between that state and the gas or a path's start, so the desorption barrier is taken as the binding's size. A reaction's values are those of the site where its path was followed, and its product may lie lower at another. A table of the fastest reaction's rates takes each method's own fastest at each temperature. A star marks what is bound to the surface, and ·H a molecule or ligand that has taken up a hydrogen.", "rates": {"about": "Rates are by transition-state theory, from each named method's energies on r²SCAN+rVV10's structures, with a value for each temperature. The spread is the range of the methods' logarithms. rev-vdW-DF2 and optB88-vdW are close kin, so their agreement shows little. Gases are ideal, with their translation, rigid rotation, symmetry number and spin. Calculated vibrations are r²SCAN+rVV10's harmonic ones, of the whole molecule and of the surface's light atoms that it engages. A small imaginary one counts as real, and any under 50 cm⁻¹ is raised to that. Estimated vibrations come from a rule of ours, which turns a gas's rigid motions into soft vibrations and is fitted to calculated ones, so their prefactors are only typical ones. On 919 calculated states, most of them outside that fit, it misses the free energy's thermal part by 12% on average (about 13-fold in a rate at 280 °C), and by far more with bulky ligands, so it's shifted to match a like calculated state where there is one. Every site is taken to cover 0.2 nm², to match the calculated one, to ignore its neighbours and to trap each molecule that strikes it while it's empty. Desorption follows from that by detailed balance. “At once” marks a constant over kT/h, about 10¹³ s⁻¹, where this theory fails and no spread is given. A reaction's rate is how fast an unreacted site is converted for good, if that were its only reaction. A product can fall back until its by-product leaves, or until a further step uses it up, which is assumed to take a second. Only the time that a site spends unreacted is counted, so a rate can exceed that step's. An H atom that splits off an arriving molecule on a metal is assumed not to return. The rate includes the wait for a molecule, so it can't exceed the collisions, and methods that all reach that limit may still differ on the barrier. Tunnelling, other conformers and a weakly bound molecule's free gliding are left out, so the spread isn't the whole error. These are single steps on an ideal face, and not rates of growth.", "celsius": [150, 250, 350], "pressures_Pa": {"precursor": 10}}, "surfaces": {"W(110)": {"is": "bare W(110)", "work_function_eV": {"r²SCAN+rVV10": 4.99}}, "ZrO₂": {"is": "hydroxylated monoclinic ZrO₂(-111), with 4.5 bridging OH per nm²", "note": "Every OH bridges two Zr, whereas half of those on the like face of HfO₂ are terminal, so the two differ in their sites as well as their cation.", "slab's_band_edges_from_the_vacuum_eV": {"r²SCAN+rVV10": {"highest_filled": -6.52, "lowest_empty": -2.09}, "HSE06-D3(BJ)": {"highest_filled": -7.22, "lowest_empty": -1.67}}}}, "precursor_on_the_clean_surfaces": {"W(110)": {"cell": "1.13 nm², 64 atoms before the gas, 3×3 k-points and 510 eV", "whole_molecule": {"held_by": "3 bonds between its Hf and the face's W and 3 bonds between its N and the face's W", "shortest_distances_Å": {"its Hf to the face's W": 2.97, "its N to the face's W": 2.3}, "its_most_stretched_bond": "Hf–N, by 7%", "bader_charge_of_the_bound_molecule_e": -0.37, "binding_energy_eV": {"r²SCAN+rVV10": -4.02, "rev-vdW-DF2": -3.41, "optB88-vdW": -3.36, "spread": "0.66 eV (16%)"}, "vibrations": "calculated", "desorption": {"log10_prefactor_per_second_at_250_C": 23.8, "log10_rate_constant_per_second": {"r²SCAN+rVV10": [-23.7, -14.6, -8.5], "rev-vdW-DF2": [-16.6, -8.8, -3.6], "optB88-vdW": [-15.9, -8.3, -3.2], "spread": [7.8, 6.3, 5.3]}}}, "fastest_reaction_by_r²SCAN+rVV10_at_250_C": {"equation": "Hf(NMe₂)₄ → C₈H₂₃HfN₄* + H*, by C–H scission", "sort": "scission of one of its C–H bonds", "lengths_at_its_top_Å": {"C–H, parting": 1.48}, "bader_charge_of_the_gas's_atoms_at_its_end_e": -1.24, "barrier_eV": {"r²SCAN+rVV10": 0.4, "rev-vdW-DF2": 0.37, "optB88-vdW": 0.44, "spread": "0.07 eV (18%)"}, "top_eV": {"r²SCAN+rVV10": -3.62, "rev-vdW-DF2": -3.04, "optB88-vdW": -2.92, "spread": "0.70 eV (19%)"}, "vibrations": "calculated", "log10_prefactor_per_second_at_250_C": 13.2}, "log10_rate_of_the_fastest_reaction_per_site_per_second": {"r²SCAN+rVV10": [4.1, 4.1, 4.0], "rev-vdW-DF2": [4.1, 4.1, 4.0], "optB88-vdW": [4.1, 4.1, 4.0], "spread": [0.0, 0.0, 0.0]}, "other_reactions": [{"equation": "Hf(NMe₂)₄ → Hf(NMe₂)₃* + NMe₂*", "doubts": ["Some of these results are doubtful; see the notes after them."], "r²SCAN+rVV10": {"top_eV": -3.58}, "notes_on_the_results": {"doubts": ["At 250 °C its product mostly falls back.", "One of its bonds parts where no saddle was located, so its saddle is that of another stage."]}}]}, "ZrO₂": {"cell": "1.33 nm², 126 atoms before the gas, 1×1 k-points and 540 eV", "doubts": ["Some of these results are doubtful; see the notes after them."], "whole_molecule": {"held_by": "2 bonds between its Hf and the face's O, 2 bonds between its N and the face's Zr and 1 hydrogen bond between its N and the face's H", "shortest_distances_Å": {"its Hf to the face's O": 2.16, "its N to the face's Zr": 2.42, "its N to the face's H": 1.93}, "its_most_stretched_bond": "Hf–N, by 14%", "bader_charge_of_the_bound_molecule_e": 0.07, "binding_energy_eV": {"r²SCAN+rVV10": -2.99, "rev-vdW-DF2": -2.35, "optB88-vdW": -2.74, "HSE06-D3(BJ)": -3.18, "ωB97M-V": -3.26, "spread": "0.91 eV (30%)"}, "vibrations": "calculated", "desorption": {"log10_prefactor_per_second_at_250_C": 25.3, "log10_rate_constant_per_second": {"r²SCAN+rVV10": [-8.6, -2.1, 2.3], "rev-vdW-DF2": [-1.0, 4.0, 7.4], "optB88-vdW": [-5.6, 0.3, 4.3], "HSE06-D3(BJ)": [-10.9, -3.9, 0.7], "ωB97M-V": [-11.8, -4.7, 0.1], "spread": [10.8, 8.7, 7.3]}}}, "fastest_reaction_by_r²SCAN+rVV10_at_250_C": {"equation": "O–H* + Hf(NMe₂)₄ → O–Hf(NMe₂)₃* + HNMe₂", "doubts": ["Its top is the highest structure on the lowest way through all that DFT's search calculated, and may be no true saddle.", "Some of these results are doubtful; see the notes after them."], "sort": "exchange of its NMe₂ with the face's O–H", "lengths_at_its_top_Å": {"O–H, parting": 1.19, "H–N, forming": 1.36, "Hf–O, forming": 2.13}, "barrier_eV": {"r²SCAN+rVV10": 0.15, "rev-vdW-DF2": 0.12, "optB88-vdW": 0.14, "HSE06-D3(BJ)": 0.16, "ωB97M-V": 0.25, "spread": "0.13 eV (87%)"}, "top_eV": {"r²SCAN+rVV10": -2.84, "rev-vdW-DF2": -2.23, "optB88-vdW": -2.6, "HSE06-D3(BJ)": -3.02, "ωB97M-V": -3.0, "spread": "0.79 eV (28%)"}, "reaction_energy_with_the_by_product_in_the_gas_eV": {"r²SCAN+rVV10": -3.19, "rev-vdW-DF2": -2.72, "optB88-vdW": -2.97, "HSE06-D3(BJ)": -3.5, "ωB97M-V": -3.37, "spread": "0.78 eV (24%)"}, "desorption_barrier_of_the_by_product_eV": {"r²SCAN+rVV10": 0.72, "rev-vdW-DF2": 0.64, "optB88-vdW": 0.77, "HSE06-D3(BJ)": 0.72, "ωB97M-V": 0.7, "spread": "0.13 eV (18%)"}, "vibrations": "calculated", "log10_prefactor_per_second_at_250_C": 12.8, "notes_on_the_results": {"doubts": ["An approximate top stands in for its transition state, so its rate is rough."]}}, "log10_rate_of_the_fastest_reaction_per_site_per_second": {"r²SCAN+rVV10": [4.1, 4.1, 4.0], "rev-vdW-DF2": [4.1, 4.1, 4.0], "optB88-vdW": [4.1, 4.1, 4.0], "HSE06-D3(BJ)": [4.1, 4.1, 4.0], "ωB97M-V": [4.1, 4.1, 4.0], "spread": [0.0, 0.0, 0.0]}, "other_reactions": [{"equation": "Hf(NMe₂)₄ → Hf(NMe₂)₃* + NMe₂*", "r²SCAN+rVV10": {"top_eV": -1.68}, "notes_on_the_results": {"doubts": ["At 250 °C its product mostly falls back."]}}], "notes_on_the_results": {"doubts": ["The face has rearranged under the bound molecule, in that 1 of its Zr–O bonds parted. The binding includes that, and no barrier to it was searched for."]}}}, "comparison": {"about": "These are calculated steps on ideal slabs, and no forecast of whether or where a film grows, even where the methods agree. A rule that we built on such steps called 22 of 50 published cases of selective deposition rightly (44%), where always saying “no selectivity” gets 25. What follows comes from the same states as the rates above. The precursor's uptake is how often an empty site gains it for at least a second. Where the bound molecule stays that long, every collision is assumed to count, less any that a calculated saddle before that state turns back. Otherwise it's the collisions times the chance of its likeliest reaction that leaves its central atom there. It has a range where a product can fall back or carry that atom off, or where the whole molecule, if it ignored its neighbours, would fill most sites but leaves within a second, as the further step that uses that state up takes a second or no time. Where r²SCAN+rVV10 has a by-product leave within that second, its calculated exit is the further step, and gives no range.", "log10_of_the_precursor's_uptake_on_W(110)_over_that_on_ZrO₂": {"r²SCAN+rVV10": [0.0, 0.0, 0.0], "rev-vdW-DF2": [0.0, 0.0, 0.0], "optB88-vdW": [0.0, 0.0, 0.0], "spread": [0.0, 0.0, 0.0]}, "at_250_C": "By r²SCAN+rVV10, on W(110) the precursor binds by 4.0 eV and stays, and is assumed to be taken up at every collision, which is an upper limit, as any barrier on its way in is left out. On ZrO₂ the precursor binds by 3.0 eV and stays, and is assumed to be taken up at every collision, which is an upper limit, as any barrier on its way in is left out. On ZrO₂ the face has to rearrange to reach its bound state. Its calculated uptake is within tenfold on the two by all 3 methods. It's over 1 s⁻¹ on both by all 3 methods."}, "run_times": {"about": "Measured hours of all the calculations that this pair draws on, most of which other records share. A card is a GPU.", "programs": ["dft", "dft", "PET-MAD-S 1.6.0", "simple-dftd3 1.7"], "r²SCAN+rVV10": {"core_hours": 526.11}, "rev-vdW-DF2": {"core_hours": 20.94}, "optB88-vdW": {"core_hours": 18.47}, "HSE06-D3(BJ)": {"core_hours": 6.66, "card_hours": 0.07}, "ωB97M-V": {"core_hours": 23.64, "card_hours": 0.18}, "searches, and other runs": {"core_hours": 147.21, "card_hours": 0.09}}}